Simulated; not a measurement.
{"formula": "Cu2InAlSe4", "space_group": "I-42m", "property": "point defect", "of": {"defect": "Mg on In's site"}, "method": {"name": "HSE06 supercell at one k-point, with the atoms held where r²SCAN left them after a search in PBEsol, and corrected for its size", "program": "VASP 6.6.1, with our DFT code for the band gap and the permittivities, and pydefect 0.10.1 for the correction"}, "notes": ["Charges from +1 to −1 were calculated, in a supercell of 48 atoms whose images lie 10.6 Å apart. There, at one mean-value k-point, away from Γ, VASP relaxed eight defect structures with PBEsol, and then, with r²SCAN, the best at each charge that the defect held. A relaxation stops, often at its first step in the second functional, once it is predicted to gain under 4 meV more in the first or 8 meV in the second, and that gain is counted. One that runs out of steps may have up to 50 meV left. The size correction (after Kumagai and Oba) uses a static permittivity of 9.9 to 10.8 by axis, from our DFT code's perturbation theory with r²SCAN. That functional gives this crystal a direct gap of only 0.43 eV, so the permittivity is a rough one, from a coarse k-mesh that avoids the points of high symmetry.", "Only the nearest neighbours are listed, so longer bonds may be left out.", "A shallow level's depth isn't the hybrid's own, since the model takes its mass and permittivity from the study in r²SCAN.", "The remaining notes are on the crystal's structure and ground state.", "r²SCAN puts Cu's and Ag's filled d levels too high, so such a compound's gap is typically 0.6 to 1.1 eV too narrow, and can close."], "caution": "Some of these results are doubtful; see the notes after them.", "structure": {"cell": {"a": 5.694, "c": 11.354}, "sites": [["Cu", "4d", 0, 0.5, 0.25], ["In", "2a", 0, 0, 0], ["Al", "2b", 0, 0, 0.5], ["Se", "8i", 0.2341, 0.2341, 0.3673]], "relaxed_in": "r²SCAN", "starting_structure": "a calculated one from the Alexandria database"}, "values": {"host_band_gap_eV": 1.18, "stable_charges": [0, -1], "transition_levels": [{"charges": "0/-1", "above_valence_band_eV": 0.08, "below_conduction_band_eV": 1.1, "kind": "shallow acceptor"}]}, "ground_state": {"method": "r²SCAN", "program": "our DFT code", "energy_above_hull_meV_per_atom": 5, "magnetic_order": "none"}, "notes_on_the_results": {"notes": ["VASP then ran HSE06 on two of the defect's structures and on the perfect cell, with the atoms held. Those are the states that were stable in r²SCAN or might become so, and the hybrid hasn't tested any other charge. The valence-band top is the perfect cell's highest level, moved by r²SCAN's step from its k-point to the true top, and the gap of 1.2 eV is HSE06's by our DFT code.", "As the Fermi level rises through the gap, the defect's charge goes from 0 to −1. (0/−1) is shallow: no deeper state of its hole was found, and a hydrogen-like model with a calculated band mass of 0.65 free-electron masses binds it by roughly 0.08 eV. No positive state was found to be stable in the gap.", "Counting from the valence-band top, the study from r²SCAN's energies, in the same gap, has (0/−1) shallow, about 0.08 eV from the valence-band top by a hydrogen-like model.", "At a charge of −1, it has 4 Se at 2.56 Å, where In had 4 Se at 2.62 Å.", "In HSE06 some of the charge is in a band at a charge of 0, so that state is left out.", "These further numbers aren't settled. A state at a charge of 0 isn't counted, since some of the charge is in a band. If it is counted, then by HSE06's own states, at 0 and −1, (0/−1) lies 0.24 eV above the valence-band top. The energy of so spread a hole depends on the cell. At its one k-point, the perfect crystal's highest filled level lies 0.09 eV below the valence-band top, and the hole gains up to 0.12 eV by exchange with itself.", "Another form of this crystal is 1 meV per atom lower, so this one may be unstable to a distortion that this supercell can't hold."], "on_the_method": {"known_error": "Only two deep acceptors' levels were checked, which were 0.06 and 0.13 eV deeper than measured."}}, "run_times": {"this_property": ["Our DFT code, r²SCAN single point (8 atoms, 75 k-points): 9 s on 4 vCPUs (Intel Xeon).", "Our DFT code, HSE06 single point with band energies (8 atoms, 75 k-points, bands at 1 k-point): 45 s on 16 vCPUs (Intel Xeon).", "Our DFT code, r²SCAN single point with band energies (8 atoms, 5×5×5 k-mesh, bands at 4 k-points): 9 s on 4 vCPUs (Intel Xeon).", "Our DFT code, r²SCAN DFPT permittivity and Born charges with their ground state (8 atoms, 75 k-points): 17 min on 4 vCPUs (Intel Xeon).", "Our DFT code, r²SCAN DFPT Γ-point phonons with their ground state (8 atoms, 75 k-points): 16 min on 16 vCPUs (Intel Xeon).", "pydefect, finite-size charge corrections, 8 runs: 2 to 4 s each on 4 vCPUs, summing to 18 s.", "Its runs, timed or not, include those on the perfect crystal, and the semilocal search for the defect's structures."]}}